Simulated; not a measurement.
{"formula": "PbBi6O4(PO4)4", "space_group": "P-1", "property": "band gap under pressure", "method": {"name": "r²SCAN, from cells of slightly less and more volume with the shape and atoms relaxed, at 0 K", "program": "dft", "known_error": "In our tests of r²SCAN on nine mostly stiff crystals without moments, the gap's dE/d ln V was on average 1.0 eV from the measured one and its dE/dP 7 meV per GPa, though a soft crystal's error per GPa can be many times that."}, "notes": ["The slopes leave out spin–orbit coupling, which can change them.", "The remaining notes are on the crystal's structure and ground state.", "With spin–orbit coupling a gap in r²SCAN is usually too narrow, so it needn't be nearer the real one than the gap without."], "caution": "Some of these results are doubtful; see the notes after them.", "structure": {"cell": {"a": 6.999, "b": 7.636, "c": 9.217, "alpha": 107.31, "beta": 93.13, "gamma": 112}, "sites": [["Pb", "1a", 0, 0, 0], ["Bi", "2i", 0.1952, 0.6944, 0.6726], ["Bi", "2i", 0.3307, 0.124, 0.5088], ["Bi", "2i", 0.4378, 0.7904, 0.085], ["P", "2i", 0.0473, 0.2691, 0.7566], ["P", "2i", 0.3478, 0.4016, 0.259], ["O", "2i", 0.0458, 0.7874, 0.4157], ["O", "2i", 0.1258, 0.827, 0.1593], ["O", "2i", 0.1319, 0.2673, 0.2812], ["O", "2i", 0.1484, 0.5002, 0.8328], ["O", "2i", 0.2113, 0.178, 0.7589], ["O", "2i", 0.3266, 0.9043, 0.9], ["O", "2i", 0.3564, 0.332, 0.0857], ["O", "2i", 0.3778, 0.6232, 0.3164], ["O", "2i", 0.4437, 0.9697, 0.6339], ["O", "2i", 0.4805, 0.6219, 0.6455]], "relaxed_in": "r²SCAN", "starting_structure": "a measured one from the Crystallography Open Database"}, "values": {"gap_slope_with_pressure_meV_per_GPa": 7.0, "gap_slope_with_log_volume_eV": -0.47, "least_direct_gap_slope_with_log_volume_eV": -2.29, "hydrostatic_bulk_modulus_GPa": 66.4}, "ground_state": {"method": "r²SCAN", "program": "dft", "energy_above_hull_meV_per_atom": 0, "band_gap_eV": 3.94, "band_gap_with_spin_orbit_eV": 3.4, "magnetic_order": "none"}, "notes_on_the_results": {"notes": ["With 2% less and more volume (steps of 0.02 in ln V), and the shape and atoms relaxed, the pressure changes by +1.42 and −1.24 GPa, which is a bulk modulus of 66.4 GPa. Each 1% of volume changes a by 0.28%, b by 0.34% and c by 0.35%, and the angles too.", "The r²SCAN gap changes by +8 meV when squeezed and by −11 meV when stretched, so dE/d ln V is −0.47 eV and dE/dP is 7.0 meV per GPa.", "The least direct gap changes by +45 meV when squeezed and by −46 meV when stretched, so its dE/d ln V is −2.29 eV and its dE/dP is 34.5 meV per GPa.", "A slope of under 1 eV in the volume is within the method's error, so even its sign is unsure.", "The remaining notes are on the crystal's structure and ground state.", "Without spin–orbit coupling, a wide gap in r²SCAN of an oxide of Bi is typically within about 10% of the measured edge of absorption."]}, "run_times": {"this_property": ["r²SCAN relaxation in a fixed cell, 11 runs (31 atoms, 100 k-points): from 62 s (3 steps) to 4.5 min (7 steps) on 16 vCPUs (Intel Xeon), summing to 26 min.", "r²SCAN single point with band energies, 3 runs (31 atoms, 24 k-points): from 16 s (bands at 54 k-points) to 39 s (bands at 78 k-points) on 16 vCPUs (Intel Xeon), summing to 81 s.", "Together these used 7.2 vCPU-hours."]}}